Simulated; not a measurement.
{"series": "Single impacts of H at 5 eV on bare faces of the class: layered, along the normal, aimed at a point 0.1 Å from the highest atom of the first element in the host's formula", "what_changes": "the material or face, and with it the cell", "about": "These values are gathered from the members' own records, and the series may have further members that aren't given here. A pair of members is compared in the methods that have both. The methods disagree on it if two put it in opposite orders, each by more than any stated margin, and it's otherwise too close to tell if one is within that margin. Signs are counted likewise. A percentage is null where the mean size is within the margin. Agreement between methods doesn't show that they're right.", "quantities": [{"quantity": "the share of its energy that the projectile takes away, in %", "methods_and_checks": ["Each value is from one trajectory of a neutral atom into a slab at rest, by Born–Oppenheimer dynamics in VASP in the functional that is named. It hasn't been checked against measurements. The periodic cells are small, which can change what leaves and the damage. Such cells were tested against much larger ones with Ar, on a learned potential. Where either cell lost an atom off its top, both lost as many in about 70%. The counts of broken bonds differed by 28% of their mean. Bonds are judged by distance."], "members": [{"member": "a free monolayer of h-BN", "note": "In r²SCAN: The H is reflected, and keeps 4.27 eV (85.4% of its energy). Nothing else leaves within 77 fs. No bond is left broken or new.", "r²SCAN": 85.4}, {"member": "a free sheet of graphene", "note": "It's left out, since over a tenth as much energy was lost in a late change of electronic state. In r²SCAN: Nothing else leaves within 77 fs. Its own record lists a doubt."}, {"member": "a monolayer of MoS₂", "note": "In r²SCAN: The H is reflected, and keeps 4.70 eV (94.0% of its energy). Nothing else leaves within 86 fs. No bond is left broken or new.", "r²SCAN": 94.0}, {"member": "a monolayer of WSe₂", "note": "In r²SCAN: The H is reflected, and keeps 4.82 eV (96.3% of its energy). Nothing else leaves within 88 fs. No bond is left broken or new. Its own record lists a doubt.", "r²SCAN": 96.3}, {"member": "a monolayer of WS₂", "note": "In r²SCAN: The H is reflected, and keeps 4.52 eV (90.3% of its energy). Nothing else leaves within 87 fs. No bond is left broken or new. Its own record lists a doubt.", "r²SCAN": 90.3}]}, {"quantity": "the projectile's greatest depth beneath the host's highest atom, in Å", "methods_and_checks": ["Each value is from one trajectory of a neutral atom into a slab at rest, by Born–Oppenheimer dynamics in VASP in the functional that is named. It hasn't been checked against measurements."], "members": [{"member": "a free monolayer of h-BN", "r²SCAN": -0.82}, {"member": "a free sheet of graphene", "note": "Its own record lists a doubt.", "r²SCAN": -0.74}, {"member": "a monolayer of MoS₂", "r²SCAN": 0.45}, {"member": "a monolayer of WSe₂", "note": "Its own record lists a doubt.", "r²SCAN": 0.52}, {"member": "a monolayer of WS₂", "note": "Its own record lists a doubt.", "r²SCAN": 0.41}]}, {"quantity": "the greatest kinetic energy of any of the slab's atoms, in eV", "methods_and_checks": ["Each value is from one trajectory of a neutral atom into a slab at rest, by Born–Oppenheimer dynamics in VASP in the functional that is named. It hasn't been checked against measurements."], "members": [{"member": "a free monolayer of h-BN", "r²SCAN": 0.55}, {"member": "a free sheet of graphene", "note": "Its own record lists a doubt.", "r²SCAN": 0.66}, {"member": "a monolayer of MoS₂", "r²SCAN": 0.22}, {"member": "a monolayer of WSe₂", "note": "Its own record lists a doubt.", "r²SCAN": 0.12}, {"member": "a monolayer of WS₂", "note": "Its own record lists a doubt.", "r²SCAN": 0.11}]}, {"quantity": "the potential energy at the step with the greatest force on the projectile, in eV", "methods_and_checks": ["Single points in VASP on structures from one r²SCAN trajectory for each member, counted from the slab at rest and the projectile far away. All the methods share those structures, and what an impact leaves is partly chance, so their agreement doesn't make a jump between members a trend. No such energy has been checked against a measurement."], "members": [{"member": "a free monolayer of h-BN", "r²SCAN": 4.79, "r²SCAN+rVV10": 4.77, "PBEsol": 4.53, "RPBE": 4.84}, {"member": "a free sheet of graphene", "note": "Its own record lists a doubt.", "r²SCAN": 4.63, "r²SCAN+rVV10": 4.62, "PBEsol": 4.56, "RPBE": 4.85}, {"member": "a monolayer of MoS₂", "r²SCAN": 4.93, "r²SCAN+rVV10": 4.9, "PBEsol": 4.72, "RPBE": 5.14}, {"member": "a monolayer of WSe₂", "note": "Its own record lists a doubt.", "r²SCAN": 4.94, "r²SCAN+rVV10": 4.91, "PBEsol": 4.76, "RPBE": 5.24, "HSE06": 5.0}, {"member": "a monolayer of WS₂", "note": "Its own record lists a doubt.", "r²SCAN": 4.95, "r²SCAN+rVV10": 4.92, "PBEsol": 4.74, "RPBE": 5.22}], "agreement": {"margin": 0.2, "all methods": {"on_each_member's_sign": {"agree": 5, "disagree": 0}, "on_each_pair's_order": {"agree": 0, "disagree": 0, "too_close_to_tell": 10}}, "r²SCAN+rVV10 against r²SCAN": {"on_each_member's_sign": {"agree": 5, "disagree": 0}, "on_each_pair's_order": {"agree": 3, "disagree": 0, "too_close_to_tell": 7}, "mean_difference": -0.024, "mean_absolute_difference_as_percent_of_the_mean_size": 0.5, "mean_absolute_difference_in_changes_between_members_as_percent_of_their_mean_size": null}, "PBEsol against r²SCAN": {"on_each_member's_sign": {"agree": 5, "disagree": 0}, "on_each_pair's_order": {"agree": 0, "disagree": 0, "too_close_to_tell": 10}, "mean_difference": -0.186, "mean_absolute_difference_as_percent_of_the_mean_size": 3.8, "mean_absolute_difference_in_changes_between_members_as_percent_of_their_mean_size": null}, "RPBE against r²SCAN": {"on_each_member's_sign": {"agree": 5, "disagree": 0}, "on_each_pair's_order": {"agree": 3, "disagree": 0, "too_close_to_tell": 7}, "mean_difference": 0.21, "mean_absolute_difference_as_percent_of_the_mean_size": 4.3, "mean_absolute_difference_in_changes_between_members_as_percent_of_their_mean_size": null}}}]}